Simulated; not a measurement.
{"formula": "Co(AsF6)2", "space_group": "P-1", "property": "orbital make-up of the electronic states", "method": {"name": "r²SCAN+U+rVV10 (U = 2.3 eV on Co), with Löwdin's projections of the states", "program": "our DFT code", "known_error": "In our tests on eleven compounds of Cr to Ni, VASP's U, which acts on other orbitals than our DFT code's, gave the d states 1 to 9 points more of the valence edge, in one made the lowest empty state another band's, and moved the d states' centre up by up to 0.4 eV and the anion's p down by up to 0.6 in the five where those were compared, while another choice of orbitals often changes a share by 10 to 60% of itself."}, "notes": ["Our DFT code projects the states on free atoms' orbitals, made orthogonal by Löwdin's method, and our own script averages over energy, so counts and shares are approximate.", "A shell's centre is the mean energy of the middle 80% of its filled states, over all its element's atoms, and its marks are the means around their 10% and 90% points. Its count includes its share of the bonds, so a formally empty shell has one too.", "What a shell has below the lowest energy that is counted, as in the 2s bands of N, O and F, is left out, so its count can be short.", "Energies are from the valence-band top, and states are counted down to −12 eV, or −17 for As 4s. A shell may have gaps between its marks, so its centre is a mean and needn't be a level. Weight in a distant band can pull a mark far out, and the centre too.", "The U lowers the filled states of the shell that it acts on and raises the empty ones, so these figures depend on its size.", "The shares of the highest filled and the lowest empty state are means over any states that are degenerate with them. Those within 0.3 eV can differ, since a flatter band nearby can outweigh that state.", "The rest of the states lies in shells that aren't named, such as most elements' outer s, or in no orbital, as between the atoms. Most metals' empty p shells aren't projected on, so their neighbours' counts and shares take in part of that weight.", "The remaining notes are on the crystal's structure and ground state.", "In our tests on five chlorides and bromides, the gap in r²SCAN with a U was up to 1.5 eV too narrow. We have tested no fluoride, whose gap may be several eV too narrow.", "r²SCAN+U+rVV10 can choose the wrong magnetic order, or give one to a crystal that really has none."], "caution": "The crystal's structure or ground state is in some doubt; see the notes after the results.", "values": {"filled_shells": {"Co 3d": {"electrons_per_atom": 7.1, "centre_eV": -1.98, "lower_mark_eV": -5.1, "upper_mark_eV": 0.0}, "As 4s": {"electrons_per_atom": 0.6, "centre_eV": -10.03, "lower_mark_eV": -10.2, "upper_mark_eV": -9.1}, "As 4p": {"electrons_per_atom": 0.9, "centre_eV": -6.16, "lower_mark_eV": -6.7, "upper_mark_eV": -3.9}, "F 2p": {"electrons_per_atom": 5.5, "centre_eV": -3.35, "lower_mark_eV": -6.5, "upper_mark_eV": -1.6}}, "shares_within_0.3_eV_of_the_valence_band_top_percent": {"Co 3d": 87, "F 2p": 12}, "shares_within_0.3_eV_of_the_conduction_band_bottom_percent": {"Co 3d": 95, "F 2p": 3, "As 4s": 1, "the rest": 1}, "shares_of_the_highest_filled_state_percent": {"Co 3d": 87, "F 2p": 13}, "shares_of_the_lowest_empty_state_percent": {"Co 3d": 86, "F 2p": 5, "As 4s": 4, "the rest": 4}}, "structure": {"cell": {"a": 4.825, "b": 5.192, "c": 8.333, "alpha": 74.59, "beta": 89.95, "gamma": 62.34}, "sites": [["Co", "1a", 0, 0, 0], ["As", "2i", 0.2591, 0.5064, 0.7382], ["F", "2i", 0.0196, 0.2719, 0.4316], ["F", "2i", 0.0031, 0.7215, 0.866], ["F", "2i", 0.0756, 0.2699, 0.7962], ["F", "2i", 0.4358, 0.7282, 0.7141], ["F", "2i", 0.4789, 0.7344, 0.0645], ["F", "2i", 0.4843, 0.7369, 0.3586]], "relaxed_in": "r²SCAN+U+rVV10 (U = 2.3 eV on Co)", "starting_structure": "a guess, made by putting other elements into another crystal's structure, and relaxing or resizing it with learned potentials"}, "ground_state": {"method": "r²SCAN+U+rVV10", "program": "our DFT code", "energy_above_hull_meV_per_atom": 0, "magnetic_order": "antiferromagnetic"}, "notes_on_the_results": {"notes": ["The remaining notes are on the crystal's structure and ground state.", "The electrons with a U may settle in several states, and this is the lowest that a search found in this cell."]}, "run_times": {"this_property": ["Our DFT code, r²SCAN+U+rVV10 single point with density of states (30 atoms, 72 k-points, 588-point k-mesh for the density of states, spin-polarised): 4.0 min on 16 vCPUs (AMD EPYC)."]}}